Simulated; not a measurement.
{"formula": "Y4Te2SeS4", "space_group": "C2/m", "property": "electric field gradients and quadrupole couplings", "method": {"name": "r²SCAN+rVV10", "program": "dft", "known_error": "In our tests on 74 crystals, 83 quadrupole couplings of various elements lay typically 10% from the measured ones, and within 25% four times in five, though small ones can be far off."}, "notes": ["The gradients are for atoms at rest. Vzz is the tensor's principal value of largest size. A coupling is the size of eQVzz/h, for the isotope's tabulated quadrupole moment Q (Stone, IAEA, INDC(NDS)-0833, 2021). A site's number counts its element's sites in the structure's order.", "Spin–orbit coupling is left out, which can move the gradients at and beside Te. In our tests it moved some heavy elements' by next to nothing, and Bi's in Bi₂Se₃ by over half.", "The remaining notes are on the crystal's structure and ground state.", "The gap in r²SCAN+rVV10 is typically 20 to 30% too narrow, by our tests."], "structure": {"cell": {"a": 6.665, "b": 13.548, "c": 6.665, "beta": 104.45}, "sites": [["Y", "8j", 0.2492, 0.3429, 0.7493], ["Te", "4i", 0.3673, 0, 0.6321], ["Se", "2a", 0, 0, 0], ["S", "4g", 0, 0.2868, 0], ["S", "4h", 0, 0.2128, 0.5]], "relaxed_in": "r²SCAN+rVV10", "starting_structure": "a calculated one, made by putting other elements into a structure from the Materials Project or the Crystallography Open Database and relaxing it with the learned potential PET-OMat"}, "values": {"sites": {"Y": {"Vzz_1e21_V_per_m2": 2.13, "asymmetry": 0.43}, "Te": {"Vzz_1e21_V_per_m2": 75.6, "asymmetry": 0.08}, "Se": {"Vzz_1e21_V_per_m2": -2.62, "asymmetry": 0.79}, "S1": {"Vzz_1e21_V_per_m2": -0.56, "asymmetry": 0.34, "Vzz_axis": "at 41° to its shortest bond (to Y)", "isotope": "33S", "quadrupole_coupling_size_MHz": 0.933, "highest_NQR_line_MHz": 0.475}, "S2": {"Vzz_1e21_V_per_m2": -1.04, "asymmetry": 0.38, "Vzz_axis": "at 41° to its shortest bond (to Y)", "isotope": "33S", "quadrupole_coupling_size_MHz": 1.75, "highest_NQR_line_MHz": 0.897}}}, "ground_state": {"method": "r²SCAN+rVV10", "program": "dft", "energy_above_hull_meV_per_atom": 11, "magnetic_order": "none"}, "notes_on_the_results": {"notes": ["By Löwdin's projections, S1's p orbital along the axis of Vzz holds 1.61 electrons, and the two across it 1.60 each on average; S2's p orbital along the axis of Vzz holds 1.62 electrons, and the two across it 1.60 each on average. These counts move charge from anions to cations, so they compare only between sites with like neighbours, and to about 0.03 electron. In our tests an imbalance of under 0.2 electron followed the gradient poorly."]}, "run_times": {"this_property": ["r²SCAN+rVV10 single point with electric field gradients (11 atoms, 135 k-points): 12 s on 16 vCPUs (AMD EPYC).", "r²SCAN+rVV10 single point (11 atoms, 135 k-points): 12 s on 16 vCPUs (AMD EPYC).", "Together these used 6.4 vCPU-minutes."]}}